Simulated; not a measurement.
{"formula": "BaRhH3", "space_group": "C222_1", "property": "band gap", "method": {"name": "HSE06, without phonons or spin–orbit coupling, but for the values that name the coupling", "program": "dft", "known_error": "In our tests on 13 compounds of Ru, Rh or Os without moments, to which it gave under 2.3 eV, HSE06's gap was always wider than the measured one, by 0.35 eV on average."}, "notes": ["Coordinates of k are in the reciprocal axes of the conventional cell."], "values": {"band_gap_eV": 1.45, "gap_type": "direct", "valence_top_at": "zone-boundary point k = (0.5, 0.5, 0)", "conduction_bottom_at": "zone-boundary point k = (0.5, 0.5, 0)", "least_direct_gap_eV": 1.45, "band_gap_with_spin_orbit_eV": 1.41}, "structure": {"cell": {"a": 4.419, "b": 13.102, "c": 5.049}, "sites": [["Ba", "4b", 0, 0.1269, 0.25], ["Rh", "4b", 0, 0.4094, 0.25], ["H", "4a", 0.5289, 0, 0], ["H", "8c", 0.0045, 0.3191, 0.0314]], "relaxed_in": "r²SCAN", "starting_structure": "a calculated one from the Alexandria database"}, "ground_state": {"method": "r²SCAN", "program": "dft", "energy_above_hull_meV_per_atom": 25, "band_gap_eV": 0.98, "magnetic_order": "none"}, "notes_on_the_results": {"notes": ["The valence bands are as high at a point near k = (0.5, 0, 0), to within 0.01 eV.", "The gap with spin–orbit coupling is HSE06's, less the 0.04 eV that the coupling takes from the gap in r²SCAN on this structure."]}, "run_times": {"this_property": ["HSE06 single point with band energies (10 atoms, 96 k-points, bands at 1 k-point): 18 s on 16 vCPUs (Intel Xeon).", "HSE06 single point (10 atoms, 96 k-points): 19 s on 16 vCPUs (Intel Xeon).", "r²SCAN+SOC single point with band energies (10 atoms, 120 k-points, with a search for the band edges over many further k-points): 30 s on 16 vCPUs (Intel Xeon).", "Together these used 18 vCPU-minutes.", "Of these, the runs added for a study of the band edges with spin–orbit coupling (methods run: r²SCAN+SOC) used 8.0 vCPU-minutes.", "A calculation may also rest on runs that weren't added for it."]}}